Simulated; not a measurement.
{"step": "CH3NH2* → CH3* + NH2*", "face": "W(110)", "about": "Part of a network of reactions for the thermal atomic layer deposition of W on itself. The slab was cut from the crystal at rev-vdW-DF2's lattice (a = 3.172 Å), and is 6.7 Å thick, with its lowest 50% of atoms held. In rev-vdW-DF2's tests of this slab with Cl, CO and an adatom, a finer k-mesh than the energies' moved an energy of adsorption by up to 0.04 eV (2.1%), a wider cell (where the site was the same) by 0.010 eV (0.5%), and more held layers by 0.02 eV (0.8%), where the percentages are of those energies' mean size.", "method": "Plane-wave PAW DFT in our DFT code. rev-vdW-DF2 made the structures and vibrations, from starts that learned potentials proposed, and r²SCAN+rVV10, optB88-vdW and RPBE are single points on those structures. optB88-vdW is close kin to rev-vdW-DF2, so their agreement shows little, and RPBE has no dispersion, so it binds large fragments too weakly. A star marks what is adsorbed. Each fragment is alone in its cell on a clean face, where a film that grows is crowded and rough. Energies are electronic, with no zero-point energy unless they say so. The slab is W64, with its lowest 32 atoms held, in a cell of 1.14 nm² by 25 Å, with a dipole correction. Its k-mesh is 3×3 for structures and 3×3 for energies, which are extrapolated from a Gaussian smearing of 0.2 eV. Each energy had a search for lower electronic states. rev-vdW-DF2's also tested for a magnet, and the other methods have spin only where it found one. Wavenumbers are with the slab held still, so by the reduced mass the stretch of a bond to one of its atoms is too low, by up to about half where that atom is much the lighter. Reactants and products are each at their lowest found, and apart, from runs that aren't among those timed here. Free molecules and solids were relaxed in rev-vdW-DF2 too, in cells and meshes of their own, and each method has one cutoff for them and the slab. Atoms count as bonded within 1.22 times the sum of their covalent radii plus 0.1 Å, and hollows of different stacking aren't told apart.", "search": "The learned potential PET-MAD began 36 scans and 80 guesses with the bonds half made, and refined the lowest. Another learned potential climbed from 32 copies of the lowest tops. DFT tried 2 of the lowest paths, and a lower one may exist. Moves between sites and conformers are taken to be faster than the step. One calculator jumped between all these structures, which is the likely cause of any warning on its trajectory's energy.", "known_errors": ["Against 15 barriers of small molecules on Ru, Rh, Ir and NiAl, derived from measurements (three are those of functionals that match molecular beams, one of them RPBE), the mean absolute error was 0.41 eV (46% of the mean size) in rev-vdW-DF2, 0.50 (55%) in r²SCAN+rVV10, 0.35 (39%) in optB88-vdW and 0.16 (18%) in RPBE. On average rev-vdW-DF2 put the 7 from the gas 0.56 eV (77%) too low, the 5 splittings on the surface 0.29 eV (31%) too low and the 3 recombinations 0.28 eV (22%) too high. In rev-vdW-DF2, 29 differences between them of over 0.2 eV (0.87 on average) were 58% off, and 86% had the right sign. So rev-vdW-DF2 missed our pass mark (0.2 eV and 25%, with differences under 50% off and 85% right in sign). RPBE met it. Trends between faces are barely tested. No measured case had a halogen, a precursor or a large ligand, or was on Mo or a silicide.", "A random 162 steps were searched again on PET-MAD alone, about three times as hard and from another seed. In rev-vdW-DF2 its top was over 0.1 eV lower (about 14% of a typical barrier) in 24, and that much higher in 11. Only 10 of the lower ones were converged saddles that lead to the products, and those were at most 0.5 eV lower.", "As a test of the program alone, VASP made r²SCAN+rVV10 single points on the same structures for 1099 steps of smaller fragments without spin. Its barriers differed from our DFT code's by a mean 0.004 eV (0.6% of their mean size), and by at most 0.03."], "outcome": "On the lowest proposed path DFT couldn't converge this step's saddle, so the barrier is only an estimate, which may be too high or too low. The top is no stationary point: DFT relaxed it with its reacting coordinates held where PET-MAD's path was highest, and with springs on any other bond within the adsorbate that was about to part. Its distances from the slab were held too, as a first relaxation slid away from that point or was otherwise unsound. ", "reaction_energy_eV": {"rev-vdW-DF2": -1.26, "r²SCAN+rVV10": -1.47, "optB88-vdW": -1.15, "RPBE": -0.97, "range": "0.50 eV, 41% of their mean size (0.32 eV without RPBE)", "signs": "agree"}, "in_rev-vdW-DF2": {"apart": {"CH3NH2*": "N to 1 W", "CH3*": "C to 3 W", "NH2*": "N to 2 W"}, "at_the_top": {"bonds_to_the_slab_Å": {"C1–W(s)": [2.42], "H4–W(s)": [1.94], "N5–W(s)": [2.14]}, "own_bonds_Å": {"C1–H2": 1.1, "C1–H3": 1.11, "C1–H4": 1.18, "C1–N5": 1.6, "N5–H6": 1.02, "N5–H7": 1.02}, "bader_charge_e": -0.1, "bader_charges_e": {"C1": -0.03, "H2": 0.09, "H3": 0.05, "H4": 0.0, "N5": -1.01, "H6": 0.39, "H7": 0.4}, "work_function_eV": {"clean": 5.02, "with_it": 4.06}, "d_band_centre_of_the_bonded_atoms_when_clean_eV": 0.0, "largest_move_of_a_slab_atom_Å": 0.13, "wavenumbers_cm-1": "99 126 176 248 390 477 569 593 743 895 974 1142 1205 1318 1501 1587 1915 2885 2926 3340 3430", "structure_Å": "C1 0.00 0.00 2.25; H2 -0.34 1.04 2.14; H3 -0.36 -0.35 3.24; H4 -0.40 -0.92 1.63; N5 1.60 -0.04 2.26; H6 1.91 -0.90 2.73; H7 1.95 0.79 2.76; W(s) -1.05 0.02 0.07; W(s) 1.70 0.02 0.13"}}, "notes": ["No barrier was sought between the gas and its adsorbed state."], "run_times": ["a search for a fragment's poses with the learned potential PET-MAD (71 atoms): 98 s on 16 vCPUs (AMD EPYC).", "a search for a step's saddles with the learned potential PET-MAD (71 atoms): 2,158 s on 16 vCPUs (AMD EPYC).", "rev-vdW-DF2 search for a saddle and its ends in our DFT code, with the learned potential PET-MAD choosing the steps (71 atoms): 6,282 s on 16 vCPUs (AMD EPYC).", "rev-vdW-DF2 relaxation of a slab in our DFT code (64 atoms): 78 s on 16 vCPUs (Intel Xeon).", "rev-vdW-DF2 single point on a slab in our DFT code, with a search for lower electronic states, 3 runs (64 to 71 atoms): 122 to 357 s each on 16 vCPUs (AMD EPYC, Intel Xeon).", "r²SCAN+rVV10 single point on a slab in our DFT code, with a search for lower electronic states, 2 runs (64 to 71 atoms): 151 to 171 s each on 16 vCPUs (AMD EPYC).", "optB88-vdW single point on a slab in our DFT code, with a search for lower electronic states, 2 runs (64 to 71 atoms): 45 to 53 s each on 16 vCPUs (AMD EPYC).", "RPBE single point on a slab in our DFT code, with a search for lower electronic states, 2 runs (64 to 71 atoms): 29 to 121 s each on 16 vCPUs (AMD EPYC).", "searches for saddles and their ends with a learned potential, and not DFT (71 atoms): 16 s on one shared H100.", "rev-vdW-DF2 relaxation of a held top in our DFT code, with the learned potential PET-MAD choosing the steps (71 atoms): 478 s on 16 vCPUs (AMD EPYC).", "rev-vdW-DF2 force constants of an adsorbate by finite differences in our DFT code, 2 runs (71 atoms): 432 to 652 s each on 16 vCPUs (AMD EPYC)."]}